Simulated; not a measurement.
{"formula": "MgSb2O6", "space_group": "P4_2/mnm", "property": "large polarons", "method": {"name": "r²SCAN, by Fröhlich's model and Feynman's solution of it, from the band masses, the Born charges and the vibrations at Γ", "program": "dft", "known_error": "In our tests on six simple semiconductors and halides, the electrons' coupling lay within 20% of the value that follows from measurements in five (listed by Devreese, arXiv:cond-mat/0004497) and was half of it in CuCl (whose measured phonon we took from memory), and holes, edges of d or f bands and compounds of Pb, Bi or Po weren't tested."}, "notes": ["Spin–orbit coupling is left out. Where the edge is made of the p, d or f levels of Sb, it can change a mass severalfold, and the other values change with the mass.", "Masses are in electron masses, at the polar phonons' energy from each band edge, and α is the Fröhlich coupling. The model leaves out short-range forces, which can trap a carrier whatever its α.", "The remaining notes are on the crystal's structure and ground state.", "The gap in r²SCAN is typically 20 to 30% too narrow, by our tests."], "caution": "Some of these results are doubtful; see the notes after them.", "structure": {"cell": {"a": 4.668, "c": 9.264}, "sites": [["Mg", "2a", 0, 0, 0], ["Sb", "4e", 0, 0, 0.3323], ["O", "4f", 0.3101, 0.3101, 0], ["O", "8j", 0.3016, 0.3016, 0.328]], "relaxed_in": "r²SCAN", "starting_structure": "a measured one from the Crystallography Open Database"}, "values": {"electron_frohlich_coupling": 1.2, "electron_polaron_binding_meV": 95, "electron_polaron_mass_m_e": 0.38, "hole_frohlich_coupling": 2.7, "hole_polaron_binding_meV": 220, "hole_polaron_mass_m_e": 2.7, "mean_longitudinal_polar_phonon_meV": 78}, "ground_state": {"method": "r²SCAN", "program": "dft", "energy_above_hull_meV_per_atom": 0, "magnetic_order": "none"}, "notes_on_the_results": {"notes": ["ε∞ is 3.82 and ε₀ is 10.0, and 1/ε∞ − 1/ε₀, as a mean over directions, is 0.161. The longitudinal polar modes that screen most lie between 46 and 99 meV.", "Electrons, at Γ: the conductivity mass is 0.31, and α uses ⟨√m⟩² = 0.31. Summed over the polar modes, α is 1.20, and with a mean phonon of 78 meV the length √(ħ/2mω) is 12.6 Å. The polaron is bound by 95.4 meV, and its mass is 0.38.", "Holes, at Γ: the conductivity mass is 1.6, and α uses ⟨√m⟩² = 1.6. Summed over the polar modes, α is 2.70, and with a mean phonon of 78 meV the length √(ħ/2mω) is 5.5 Å. That is only a few atomic spacings, so the model's values are rough, and the carrier may well trap itself and hop. The polaron is bound by 220 meV, and its mass is 2.7."]}, "run_times": {"this_property": ["r²SCAN DFPT Γ-point phonons, permittivity and Born charges with their ground state (18 atoms, 64 k-points, 64-point k-mesh for the density and further k-points of its own for the field's response): 41 s on 16 vCPUs (AMD EPYC).", "r²SCAN single point with band energies (18 atoms, 75 k-points, bands at 49 k-points): 13 s on 4 vCPUs (AMD EPYC).", "Together these used 12 vCPU-minutes."]}}